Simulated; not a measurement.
{"formula": "Ba3SrSi2O8", "space_group": "P-3m1", "property": "electric field gradients and quadrupole couplings", "method": {"name": "r²SCAN", "program": "dft", "known_error": "In our tests on 74 crystals, 83 quadrupole couplings of various elements lay typically 10% from the measured ones, and within 25% four times in five, though small ones can be far off."}, "notes": ["The gradients are for atoms at rest. Vzz is the tensor's principal value of largest size. A coupling is the size of eQVzz/h, for the isotope's tabulated quadrupole moment Q (Stone, IAEA, INDC(NDS)-0833, 2021). A site's number counts its element's sites in the structure's order.", "The remaining notes are on the crystal's structure and ground state.", "The gap in r²SCAN is typically 20 to 30% too narrow, by our tests."], "values": {"sites": {"Ba1": {"Vzz_1e21_V_per_m2": -9.74, "asymmetry": 0.0, "isotope": "137Ba", "quadrupole_coupling_size_MHz": 55.6, "highest_NQR_line_MHz": 27.8}, "Ba2": {"Vzz_1e21_V_per_m2": -5.66, "asymmetry": 0.0, "isotope": "137Ba", "quadrupole_coupling_size_MHz": 32.3, "highest_NQR_line_MHz": 16.2}, "Sr": {"Vzz_1e21_V_per_m2": -6.46, "asymmetry": 0.0, "isotope": "87Sr", "quadrupole_coupling_size_MHz": 47.6, "highest_NQR_line_MHz": 7.94}, "Si": {"Vzz_1e21_V_per_m2": -1.88, "asymmetry": 0.0}, "O1": {"Vzz_1e21_V_per_m2": 3.03, "asymmetry": 0.0, "Vzz_axis": "along c (towards a neighbouring Si)", "isotope": "17O", "quadrupole_coupling_size_MHz": 1.88, "highest_NQR_line_MHz": 0.563}, "O2": {"Vzz_1e21_V_per_m2": 2.71, "asymmetry": 0.09, "Vzz_axis": "towards a neighbouring Si", "isotope": "17O", "quadrupole_coupling_size_MHz": 1.68, "highest_NQR_line_MHz": 0.502}}}, "structure": {"cell": {"a": 5.871, "c": 7.515}, "sites": [["Ba", "1a", 0, 0, 0], ["Ba", "2d", "1/3", "2/3", 0.3234], ["Sr", "1b", 0, 0, 0.5], ["Si", "2d", "1/3", "2/3", 0.7869], ["O", "2d", "1/3", "2/3", 1.0009], ["O", "6i", 0.1833, 0.8167, 0.7046]], "relaxed_in": "r²SCAN", "starting_structure": "a calculated one, made by putting other elements into a structure from the Materials Project or the Crystallography Open Database and relaxing it with the learned potential PET-OMat"}, "ground_state": {"method": "r²SCAN", "program": "dft", "energy_above_hull_meV_per_atom": 43, "magnetic_order": "none"}, "notes_on_the_results": {"notes": ["By Löwdin's projections, O1's p orbital along the axis of Vzz holds 1.63 electrons, and the two across it 1.74 each on average; O2's p orbital along the axis of Vzz holds 1.64 electrons, and the two across it 1.73 each on average. These counts move charge from anions to cations, so they compare only between sites with like neighbours, and to about 0.03 electron. In our tests an imbalance of under 0.2 electron followed the gradient poorly."]}, "run_times": {"this_property": ["r²SCAN single point with electric field gradients (14 atoms, 240 k-points): 11 s on 4 vCPUs (AMD EPYC).", "r²SCAN single point (14 atoms, 240 k-points): 15 s on 4 vCPUs (AMD EPYC).", "Together these used 1.7 vCPU-minutes."]}}